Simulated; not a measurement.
{"formula": "RbTaO3", "space_group": "C2/m", "property": "point defect", "of": {"defect": "Rb vacancy", "site": ["Rb", "4g", 0, 0.234, 0]}, "method": {"name": "r²SCAN supercell at one k-point, searched from several starting structures in PBEsol, corrected for its size, and set against HSE06's band edges", "program": "VASP 6.6.1, with our DFT code for the band edges and the permittivity, and pydefect 0.10.1 for the correction"}, "notes": ["Only the nearest neighbours are listed, so longer bonds may be left out. In such a compound of Ta, HSE06's gap may be too wide as well as too narrow, and the levels' depths err with it. The edges' error also passes into the formation energies of charged states, and of those with a shallow or localised carrier.", "The remaining notes are on the crystal's structure and ground state.", "In a wide-gap oxide of Ti, V, Nb, Ta, Mo or W, the gap in r²SCAN is typically 0 to 15% below the measured edge of absorption, by our tests."], "caution": "Some of these results are doubtful; see the notes after them.", "structure": {"cell": {"a": 9.614, "b": 8.52, "c": 8.169, "beta": 95.06}, "sites": [["Rb", "4g", 0, 0.234, 0], ["Rb", "4i", 0.3382, 0, 0.2608], ["Ta", "4h", 0, 0.1894, 0.5], ["Ta", "4i", 0.2604, 0, 0.6959], ["O", "4i", 0.1227, 0, 0.448], ["O", "4i", 0.3315, 0, 0.909], ["O", "8j", 0.1135, 0.34, 0.3977], ["O", "8j", 0.1197, 0.1672, 0.7111]], "relaxed_in": "r²SCAN", "starting_structure": "a measured one from the Crystallography Open Database"}, "values": {"host_band_gap_eV": 5.13, "stable_charges": null, "transition_levels": [{"charges": "+2/+1", "above_valence_band_eV": null, "below_conduction_band_eV": null}, {"charges": "+1/-1", "above_valence_band_eV": null, "below_conduction_band_eV": null}], "formation_energy_with_fermi_level_at_valence_band_top_eV": {"+2": -0.15, "+1": null, "-1": 2.79}, "formation_energy_with_fermi_level_in_mid_gap_eV": 0.23, "growth_for_these_energies": {"favours_the_defect": "most", "chemical_potentials_from_elements_at_0_K_eV": {"Rb": -2.54}, "in_equilibrium_with": ["O₂ gas at 1000 K and 1 bar", "solid Rb₃Ta₅O₁₄ from the Materials Project"]}, "opposite_growth": {"chemical_potentials_from_elements_at_0_K_eV": {"Rb": -0.4}, "in_equilibrium_with": ["elemental Ta", "solid Rb₈Ta₆O₁₉ from the Materials Project"], "adds_to_formation_energy_eV": 2.14}, "unpaired_electrons": {"+2": 1, "+1": 0, "-1": 0}}, "ground_state": {"method": "r²SCAN", "program": "our DFT code", "energy_above_hull_meV_per_atom": 0, "magnetic_order": "none"}, "notes_on_the_results": {"notes": ["Charges from +3 to −1 were calculated, in a supercell of 60 atoms whose images lie 9.6 Å apart. There, at one mean-value k-point, away from Γ, VASP relaxed 21 defect structures with PBEsol, and then, with r²SCAN, the best at each charge that the defect held. A relaxation stops, often at its first step in the second functional, once it is predicted to gain under 4 meV more in the first or 8 meV in the second, and that gain is counted. One that runs out of steps may have up to 50 meV left. The size correction (after Kumagai and Oba) uses a static permittivity of 8 to 22 by axis. Of two sites it is on the one that is lowest at a charge of −1, by 0.13 eV in PBEsol. Its other charges were started only there, and on another site its levels may differ.", "Aligned by the mean electrostatic potential, HSE06's valence-band top lies 0.73 eV below r²SCAN's, and its conduction-band bottom 0.31 eV above r²SCAN's, whose gap is 4.10 eV with the supercell's settings. These values leave out spin–orbit coupling, which narrows the ground state's gap by 0.03 eV. Unless it is said below, a deep level stays put while those edges move, so its depth changes by that edge's shift.", "At a charge of −1, its 4 nearest O (at first 2.77 to 2.85 Å away) move about 0.05 Å outwards. At a charge of +2, with one unpaired electron and 94% of the atoms' spin on two O, one O atom nearby moves 2.5 Å, and then has 1 O at 1.37 Å.", "At a charge of +1 it or the atoms near it can rearrange, but the best such structure that was found misses being stable by 0.27 eV where it comes nearest: one O atom nearby moves 3.0 Å, and then has 1 O at 1.50 Å.", "The following capture's numbers are only for information, and aren't settled, since one of its two states is never stable. At a charge of 0 the defect can capture an electron from the conduction-band bottom, which frees 4.22 eV. The atoms then move, by 4.4 amu^½ Å in mass-weighted distance, and give 1.61 eV to phonons, so the emission peaks at 2.61 eV. Of that relaxation, 0.39 eV is the correction for the cell's size, mostly for the ions' polarisation beyond it. The motion and its forces are only those within the cell. By the forces that set off that motion, the phonons' mean energy is 58 meV, and so the Huang–Rhys factor is 28. That makes the band 0.72 eV wide at half its height in the cold, and 0.80 eV at 300 K. The two states' parabolas cross 1.1 eV up, which is the classical barrier to capture without light. Any error in HSE06's gap passes into these energies. This capture is at the level (0/−1), 0.91 eV above the valence-band top and 4.22 eV below the conduction-band bottom. That isn't among the levels above, since the state at a charge of 0 misses being stable by 0.07 eV where it comes nearest. In that state the hole traps itself. 69% of its orbital is on one O, with 15% on another O nearby. The first O's bond to Ta, of 1.80 Å, lengthens by 0.17 Å, and its 3 bonds to Rb, of 2.75 to 3.49 Å, lengthen by between 0.08 and 0.35 Å. The O moves 0.36 Å relative to those neighbours.", "The closed shell at a charge of +1 came out unstable beside a stable open one, from whose structure it wasn't started. So a lower form or spin of it may have been missed, and its energy and levels aren't settled.", "These numbers aren't settled, and are only for information. The charges that came out stable are +2 and −1. With the Fermi level at the valence-band top, the formation energy came out at 1.10 eV at a charge of +1. Counted from the valence-band top, the runs put the level (+2/−1) at 0.98 eV.", "With the Fermi level at the valence-band top, the formation energy is 1.88 eV at a charge of 0. By these runs that charge is never stable.", "O₂ is taken as no richer than at 1000 K and 1 bar, and all else is at 0 K. With the Fermi level less than 0.07 eV above the valence-band top, or less than 2.34 eV below the conduction-band bottom, its energy is below zero, so it would form until it had pushed the Fermi level back."], "on_the_method": {"known_error": "This sort of defect wasn't checked systematically, but donors' levels deeper than 0.1 eV were 0.4 eV from measured ones on average, and anion vacancies' 0.6 eV; formation energies were 0.5 eV off for Schottky and Frenkel pairs, nearly all in halides, and a like calculation of neutral oxygen vacancies was 0.8 eV off."}}, "run_times": {"this_property": ["Our DFT code, r²SCAN single point (20 atoms, 32 k-points): 14 s on 4 vCPUs (Intel Xeon 6975P-C).", "Our DFT code, HSE06 single point with band energies (20 atoms, 18 k-points, bands at 4 k-points): 80 s on 16 vCPUs (AMD EPYC).", "Our DFT code, r²SCAN single point with band energies (20 atoms, 75 k-points, bands at 4 k-points): 17 s on 4 vCPUs (Intel Xeon Platinum 8488C).", "Our DFT code, r²SCAN DFPT Γ-point phonons, permittivity and Born charges with their ground state (20 atoms, 32 k-points, further k-points of its own for the field's response): 31 s on 16 vCPUs (AMD EPYC).", "pydefect, finite-size charge corrections, 29 runs: 2 to 4 s each on 4 vCPUs (AMD EPYC), summing to 81 s.", "Its runs, timed or not, include those on the perfect crystal, and any on an element, but not those behind its hull of competing phases."]}}